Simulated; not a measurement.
{"formula": "Pb2ZrTiO6", "space_group": "Cm", "property": "phonon spectrum", "method": {"name": "harmonic phonons by finite displacements in r²SCAN", "program": "Our DFT code for the forces and phonopy 4.13 for the interpolation, with our own scripts for the force constants and sums", "known_error": "In our tests of r²SCAN, 11 of 136 crystals with a measured structure had an imaginary mode, and in 7 crystals whose lowest mode was at 20i to 73i cm⁻¹, VASP's lay within 9 cm⁻¹ of it."}, "notes": ["The force constants are from frozen waves at 10 distinct wavevectors, on a superlattice that is at least 11 Å across.", "The LO–TO splitting is from Born charges and ε∞ found by perturbation theory in our DFT code with r²SCAN.", "The optical frequencies at Γ are without the shift of the longitudinal modes.", "The zone's boundary is listed only where a wave doubles the cell.", "The dispersion's lines are in the reciprocal axes of the conventional cell, and run from Γ up to the wave that doubles the primitive cell. A point with * is interpolated, which is least sure for the lowest branches, and can make a real mode imaginary. At ζ = 0 the longitudinal modes have their shift for that direction.", "A negative frequency is an imaginary one.", "Wavevectors q are in the reciprocal axes of the conventional cell.", "The vibrations are calculated without spin–orbit coupling, which can shift them with such heavy atoms.", "The remaining notes are on the crystal's structure and ground state.", "In a wide-gap oxide of Ti, V, Nb, Ta, Mo or W, the gap in r²SCAN is typically 0 to 15% below the measured edge of absorption, by our tests.", "With spin–orbit coupling a gap in r²SCAN is usually too narrow, so it needn't be nearer the real one than the gap without."], "caution": "Some of these results are doubtful; see the notes after them.", "structure": {"cell": {"a": 5.962, "b": 5.804, "c": 7.983, "beta": 90.44}, "sites": [["Pb", "2a", 0, 0, 0], ["Pb", "2a", 0.001, 0, 0.5207], ["Zr", "2a", 0.4454, 0, 0.2727], ["Ti", "2a", 0.4693, 0, 0.7731], ["O", "2a", 0.3984, 0, 0.0136], ["O", "2a", 0.4001, 0, 0.5399], ["O", "4b", 0.1559, 0.2506, 0.7797], ["O", "4b", 0.1641, 0.2363, 0.2844]], "relaxed_in": "r²SCAN", "starting_structure": "a calculated one from the Alexandria database"}, "values": {"has_imaginary_modes": true, "most_imaginary_frequency_cm-1": -31, "most_imaginary_at": "q = (1, 0, 0)", "highest_frequency_cm-1": 813, "optical_frequencies_at_gamma_cm-1": [33, 54, 74, 77, 99, 137, 141, 161, 176, 210, 219, 237, 246, 268, 275, 305, 313, 313, 334, 349, 468, 496, 515, 529, 563, 605, 718], "highest_longitudinal_frequency_at_gamma_cm-1": 722, "frequencies_at_zone_boundary_cm-1": {"q = (1, 0, 0)": [-31, 19, 47, 48, 51, 76, 82, 92, 147, 150, 166, 172, 218, 241, 269, 280, 285, 298, 335, 354, 354, 378, 406, 417, 504, 570, 588, 628, 778, 813], "q = (1, 0, 1/2)": [1, 39, 47, 58, 70, 80, 86, 121, 134, 166, 191, 206, 210, 219, 241, 285, 293, 308, 327, 352, 353, 362, 391, 408, 533, 563, 588, 628, 784, 813], "q = (0, 0, 1/2)": [27, 39, 54, 58, 77, 84, 98, 109, 128, 145, 187, 191, 228, 228, 240, 249, 252, 305, 315, 316, 326, 342, 404, 459, 500, 511, 562, 597, 701, 726], "q = (1/2, 1/2, 0)": [32, 35, 48, 60, 71, 86, 94, 129, 135, 178, 183, 201, 219, 240, 247, 263, 278, 286, 303, 324, 333, 395, 426, 434, 511, 528, 557, 600, 750, 777], "q = (1/2, 1/2, 1/2)": [36, 40, 56, 60, 73, 77, 132, 137, 155, 167, 191, 210, 226, 238, 251, 259, 269, 298, 314, 322, 328, 371, 394, 439, 528, 543, 554, 604, 760, 770]}, "dispersion_cm-1": {"(ζ, 0, 0)": {"ζ = 0": [0, 0, 0, 33, 61, 74, 77, 99, 139, 141, 174, 176, 212, 219, 237, 258, 275, 287, 305, 313, 314, 334, 454, 472, 496, 515, 535, 578, 705, 719], "ζ = 1/2": [-12, 40, 40, 61, 81, 91, 116, 126, 130, 169, 183, 194, 195, 217, 232, 236, 265, 282, 321, 339, 342, 357, 438, 457, 517, 553, 573, 580, 746, 778], "ζ = 1": [-31, 19, 47, 48, 51, 76, 82, 92, 147, 150, 166, 172, 218, 241, 269, 280, 285, 298, 335, 354, 354, 378, 406, 417, 504, 570, 588, 628, 778, 813]}, "(0, ζ, 0)": {"ζ = 0": [0, 0, 0, 33, 54, 74, 99, 124, 137, 160, 161, 184, 210, 224, 246, 261, 268, 280, 305, 313, 334, 349, 390, 468, 498, 529, 563, 605, 718, 719], "ζ = 1/2": [33, 46, 51, 53, 77, 77, 125, 132, 143, 165, 172, 196, 225, 236, 248, 252, 269, 288, 312, 328, 343, 379, 393, 429, 514, 558, 576, 622, 753, 773], "ζ = 1": [-31, 19, 47, 48, 51, 76, 82, 92, 147, 150, 166, 172, 218, 241, 269, 280, 285, 298, 335, 354, 354, 378, 406, 417, 504, 570, 588, 628, 778, 813]}, "(0, 0, ζ)": {"ζ = 0": [0, 0, 0, 33, 74, 77, 98, 116, 137, 141, 161, 176, 219, 237, 246, 262, 275, 305, 313, 313, 331, 349, 390, 469, 496, 515, 560, 605, 694, 722], "ζ = 1/4*": [27, 31, 32, 52, 70, 83, 94, 126, 129, 141, 165, 184, 224, 236, 243, 254, 266, 305, 314, 315, 329, 345, 397, 464, 498, 514, 561, 601, 698, 724], "ζ = 1/2": [27, 39, 54, 58, 77, 84, 98, 109, 128, 145, 187, 191, 228, 228, 240, 249, 252, 305, 315, 316, 326, 342, 404, 459, 500, 511, 562, 597, 701, 726]}}, "density_of_states": {"bin_width_cm-1": 50, "percent_of_modes": [9, 13, 8, 10, 12, 9, 10, 5, 4, 1, 5, 6, 2, 0, 2, 4, 1], "percent_imaginary": 0.2}, "mean_frequency_cm-1": null, "zero_point_energy_meV_per_atom": null, "vibrational_entropy_J_per_K_mol_atoms": null, "isochoric_heat_capacity_J_per_K_mol_atoms": null}, "ground_state": {"method": "r²SCAN", "program": "our DFT code", "energy_above_hull_meV_per_atom": 29, "magnetic_order": "none"}, "notes_on_the_results": {"notes": ["There are imaginary modes at 2 of the 10 wavevectors that were calculated. The lowest calculated mode is 31i cm⁻¹ at the zone-boundary point q = (1, 0, 0). It has 99% of its kinetic energy on O. O moves furthest. So the crystal would distort at 0 K, unless zero-point motion prevents it. Heat can make such a structure stable, which harmonic phonons can't show.", "The sums over the modes don't count as values, since they need every mode to be real. With every imaginary mode, which is 0.2% of all, taken as a real one of the same size, the sums over the zone give a mean frequency of 290 cm⁻¹, a zero-point energy of 54.0 meV per atom, and at 298 K an entropy of 27.1 and a heat capacity of 20.5 J/(K·mol of atoms). The lowest gap in the spectrum runs from 473 to 496 cm⁻¹.", "The remaining notes are on the crystal's structure and ground state.", "Another structure of this formula, one from the Materials Project in space group P4mm, lies 8 meV per atom below the crystal."]}, "run_times": {"this_property": ["Our DFT code, r²SCAN single point, 37 runs (10 atoms, 128 k-points): 20 to 32 s each on 4 vCPUs (AMD EPYC), summing to 15 min.", "Our DFT code, r²SCAN single point, 116 runs (20 atoms, 64 k-points): 11 to 21 s each on 16 vCPUs, summing to 29 min.", "Our DFT code, r²SCAN single point, 66 runs (40 atoms, 32 k-points): 18 to 34 s each on 16 vCPUs, summing to 28 min.", "Our DFT code, r²SCAN DFPT permittivity and Born charges with their ground state (10 atoms, 64 k-points, further k-points of its own for the field's response): 12 s on 16 vCPUs (AMD EPYC).", "phonopy, phonon spectrum and thermal properties from given force constants (10 atoms): 3 s on 4 vCPUs (AMD EPYC).", "phonopy, phonon density of states from given force constants (10 atoms): 2 s on 4 vCPUs (AMD EPYC).", "phonopy, phonon dispersion from given force constants (10 atoms): 2 s on 4 vCPUs (AMD EPYC).", "Together these used 16 vCPU-hours."]}}